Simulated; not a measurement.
{"formula": "RbBSe3", "space_group": "P2_1/c", "property": "point defect", "of": {"defect": "N on Se's site", "site": ["Se", "4e", 0.0353, 0.6921, 0.8633]}, "method": {"name": "r²SCAN+rVV10 supercell at one k-point, searched from several starting structures in PBEsol, corrected for its size, and set against HSE06's band edges", "program": "VASP 6.6.1, with our DFT code for the band edges and the permittivity, and pydefect 0.10.1 for the correction", "known_error": "Twenty-four acceptors' levels were 0.26 eV from measured ones on average, and mostly too deep; formation energies were 0.5 eV off for Schottky and Frenkel pairs, nearly all in halides, and a like calculation of neutral oxygen vacancies was 0.8 eV off."}, "notes": ["N₂ is taken as no richer than at 1000 K and 1 bar, and all else is at 0 K.", "The remaining notes are on the crystal's structure and ground state.", "The gap in r²SCAN+rVV10 is typically 20 to 30% too narrow, by our tests."], "caution": "Some of these results are doubtful; see the notes after them.", "values": {"host_band_gap_eV": 2.5, "stable_charges": [0, -1], "transition_levels": [{"charges": "0/-1", "above_valence_band_eV": 0.82, "below_conduction_band_eV": 1.68}], "formation_energy_with_fermi_level_at_valence_band_top_eV": {"+1": 3.19, "0": 3.06, "-1": 3.88}, "formation_energy_with_fermi_level_in_mid_gap_eV": 2.63, "growth_for_these_energies": {"favours_the_defect": "most", "chemical_potentials_from_elements_at_0_K_eV": {"N": -2.1, "Se": -0.13}, "in_equilibrium_with": ["solid Rb₂B₂Se₇ from the Materials Project", "solid BN from the Materials Project", "solid Rb₂Se₃ from the Materials Project"]}, "unpaired_electrons": {"0": 1, "-1": 0}, "capture_of_a_carrier": {"charge_before": 0, "captures": "electron", "zero_phonon_line_eV": 1.68, "relaxation_energy_eV": 0.47, "mean_phonon_energy_meV": 62, "huang_rhys_factor": null, "classical_barrier_to_nonradiative_capture_eV": 0.79, "emission_peak_if_radiative_eV": 1.21, "emission_width_at_300_K_eV": 0.44}}, "structure": {"cell": {"a": 7.211, "b": 12.312, "c": 6.169, "beta": 105.11}, "sites": [["Rb", "4e", 0.2437, 0.0764, 0.2948], ["B", "4e", 0.1982, 0.7294, 0.1789], ["Se", "4e", 0.0353, 0.6921, 0.8633], ["Se", "4e", 0.2969, 0.5872, 0.3384], ["Se", "4e", 0.4427, 0.6805, 0.6767]], "relaxed_in": "r²SCAN+rVV10", "starting_structure": "a measured one from the Crystallography Open Database"}, "ground_state": {"method": "r²SCAN+rVV10", "program": "our DFT code", "energy_above_hull_meV_per_atom": 0, "magnetic_order": "none"}, "notes_on_the_results": {"notes": ["Charges from +1 to −1 were calculated, in a supercell of 60 atoms whose images lie 10.6 Å apart. There, at one mean-value k-point, away from Γ, VASP relaxed eleven defect structures with PBEsol, and then, with r²SCAN+rVV10, the best at each charge that the defect held. A relaxation stops, often at its first step in the second functional, once it is predicted to gain under 4 meV more in the first or 8 meV in the second, and that gain is counted. One that runs out of steps may have up to 50 meV left. The size correction (after Kumagai and Oba) uses a static permittivity of 6.1 to 9.7 by axis. Of three sites it is on the one that is lowest at a charge of −1, by 0.72 and 0.85 eV in PBEsol. Its other charges were started only there, and on another site its levels may differ.", "Aligned by the mean electrostatic potential, HSE06's valence-band top lies 0.33 eV below r²SCAN+rVV10's, and its conduction-band bottom 0.34 eV above r²SCAN+rVV10's, whose gap is 1.82 eV with the supercell's settings. Unless it is said below, a deep level stays put while those edges move, so its depth changes by that edge's shift.", "No positive state was found to be stable in the gap (though the crossing (+1/0) lies only 0.14 eV inside the valence band).", "At a charge of −1, it has 2 B at 1.41 Å, where Se had 2 B at 2.05 to 2.07 Å, and lies 0.6 Å off the site. At a charge of 0, with one unpaired electron and 49% of the atoms' spin on one N, it has 2 B at 1.44 Å, where Se had 2 B at 2.05 to 2.07 Å, and lies 0.6 Å off the site.", "At a charge of +1 it or the atoms near it can rearrange, but the best such structure that was found misses being stable by 0.14 eV where it comes nearest: it has 2 B at 1.48 to 1.53 Å, where Se had 2 B at 2.05 to 2.07 Å, and lies 0.9 Å off the site, and one Se atom has moved 0.8 Å towards the defect's site.", "At a charge of 0 the defect can capture an electron from the conduction-band bottom, which frees 1.68 eV. The atoms then move, by 5.5 amu^½ Å in mass-weighted distance, and give 0.47 eV to phonons, so the emission peaks at 1.21 eV. Of that relaxation, 0.14 eV is the correction for the cell's size, mostly for the ions' polarisation beyond it. The motion and its forces are only those within the cell. By the forces that set off that motion, the phonons' mean energy is 62 meV, and so the Huang–Rhys factor is 7.5. That makes the band 0.40 eV wide at half its height in the cold, and 0.44 eV at 300 K. The two states' parabolas cross 0.79 eV up, which is the classical barrier to capture without light. Any error in HSE06's gap passes into these energies. Stiff modes rule the phonons' mean energy, and far softer ones the atoms' motion, so that Huang–Rhys factor can't be trusted. The electron is taken from its band's edge, though by this method it first traps itself in this crystal, by 0.83 eV, which would lower the zero-phonon line by as much. In our tests in GaN, this method's emission peaks were 0.15 to 0.9 eV too low.", "Only the nearest neighbours are listed, so longer bonds may be left out. HSE06 often makes so wide a gap too narrow, by a few tenths of an eV or, in the widest, by over 2 eV, so levels may lie further from one edge or both than is given, and one just inside the true gap may be missed. The edges' error also passes into the formation energies of charged states, and of those with a shallow or localised carrier."]}, "run_times": {"this_property": ["Our DFT code, r²SCAN single point (20 atoms, 18 k-points): 28 s on 4 vCPUs (AMD EPYC).", "Our DFT code, r²SCAN single point (20 atoms, 90 k-points): 13 s on 16 vCPUs (AMD EPYC).", "Our DFT code, r²SCAN single point with band energies, 3 runs (20 atoms, 18 k-points): from 12 s (bands at 24 k-points) to 17 s (bands at 60 k-points) on 16 vCPUs (AMD EPYC), summing to 42 s.", "Our DFT code, r²SCAN single point with band energies (20 atoms, 18 k-points, bands at 12 k-points): 42 s on 4 vCPUs (AMD EPYC).", "Our DFT code, HSE06 single point with band energies (20 atoms, 18 k-points, bands at 4 k-points): 1.8 min on 32 vCPUs (AMD EPYC).", "Our DFT code, r²SCAN single point with band energies (20 atoms, 40 k-points, bands at 4 k-points): 18 s on 4 vCPUs (AMD EPYC).", "Our DFT code, r²SCAN DFPT Γ-point phonons, permittivity and Born charges with their ground state (20 atoms, 40 k-points, further k-points of its own for the field's response): 3.2 min on 16 vCPUs (Intel Xeon).", "pydefect, finite-size charge corrections, 12 runs: 2 s each on 4 vCPUs (AMD EPYC), summing to 24 s.", "Its runs, timed or not, include those on the perfect crystal, and any on an element, but not those behind its hull of competing phases."]}}